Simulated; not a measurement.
{"formula": "ScMn2Pd9", "space_group": "P4/mmm", "property": "relaxed structure and formation energy", "method": {"name": "r²SCAN", "program": "dft", "known_error": "On magnetic metals in our tests, it missed measured formation enthalpies by 0.08 eV per atom and volumes by 2% on average. Its competing phases and elements may have used any of our builds. Put on one zero, their energies agreed within 0.13 meV per atom in nine of ten, but about one magnetic run in fifty ended in another state."}, "notes": ["A learned potential took the relaxation's first steps, and DFT finished it. No distortion of lower symmetry was looked for, except any that an order of spins or orbitals brings, so the crystal may be unstable against one.", "The hull is built from a list of measured and predicted phases of these elements, in the same method. Most of those were relaxed by a learned potential and then loosely by DFT, which in a few left the potential's cell as it was.", "In our tests the cohesive energies of 22 transition metals missed by 0.4 eV per atom on average, and a compound carries its elements' errors in proportion.", "The states at the Fermi level are averaged over about 0.1 eV.", "A label such as Pd1 counts that element's sites, in the structure's order.", "The formation energy is relative to hcp Sc (ferromagnetic in r²SCAN, unlike the real metal; the moments lower that metal by about 40 meV per Sc atom), antiferromagnetic δ-Mn (lower in r²SCAN than its usual form) and fcc Pd (ferromagnetic in r²SCAN, unlike the real metal; the moments lower that metal by about 10 meV per Pd atom).", "Our list of phases has no other structure of this formula, so none was compared.", "r²SCAN can give a metal moments that are too large, or that the real one lacks, and can choose the wrong order."], "values": {"formation_energy_eV_per_atom": -0.526, "energy_above_hull_meV_per_atom": 5, "cohesive_energy_eV_per_atom": 4.48, "band_gap_eV": 0.0, "states_at_fermi_level_per_eV_per_atom": 0.71, "unenhanced_sommerfeld_coefficient_mJ_per_K2_per_mol_of_atoms": 1.67, "density_g_per_cm3": 10.17, "volume_Å3_per_atom": 15.13, "magnetic_order": "antiferromagnetic", "kind_of_order_is_decided_in_this_method": true, "net_moment_μB_per_formula_unit": 0.0, "dimensions_of_bonding": 3, "is_polar": false, "nearest_neighbours_Å": {"Mn–Pd": 2.75, "Pd–Pd": 2.76, "Sc–Pd": 2.78}, "neighbours": {"Sc": "12 Pd (4 at 2.78 and 8 at 2.81 Å) [cuboctahedron]", "Mn": "12 Pd (4 at 2.75, 4 at 2.77 and 4 at 2.78 Å) [cuboctahedron]", "Pd1": "4 Sc at 2.78 Å and 8 Pd at 2.81 Å [cuboctahedron]", "Pd2": "4 Mn at 2.75 Å and 8 Pd (4 at 2.76 and 4 at 2.78 Å) [cuboctahedron]", "Pd3": "8 Pd at 2.76 Å and 4 Mn at 2.78 Å [cuboctahedron]", "Pd4": "8 Pd (2 at 2.76, 4 at 2.78 and 2 at 2.81 Å), 2 Mn at 2.77 Å and 2 Sc at 2.81 Å [cuboctahedron]"}, "shortest_distances_of_other_pairs_Å": {"Mn–Mn": 3.84, "Sc–Sc": 3.93, "Sc–Mn": 3.96}, "lowest_mixture_of_other_formulas": [{"formula": "MnPd3", "space_group": "I4/mmm", "share_of_atoms": 0.667, "formation_energy_eV_per_atom": -0.364, "structure_is_from": "the Materials Project"}, {"formula": "ScPd3", "space_group": "Pm-3m", "share_of_atoms": 0.333, "formation_energy_eV_per_atom": -0.867, "structure_is_from": "the Materials Project"}], "energy_above_that_mixture_meV_per_atom": 5}, "structure": {"cell": {"a": 3.928, "c": 11.772}, "sites": [["Sc", "1a", 0, 0, 0], ["Mn", "2g", 0, 0, 0.3367], ["Pd", "1c", 0.5, 0.5, 0], ["Pd", "2e", 0, 0.5, 0.5], ["Pd", "2h", 0.5, 0.5, 0.3348], ["Pd", "4i", 0, 0.5, 0.1706]], "relaxed_in": "r²SCAN", "before_relaxation": {"source": "a calculated one from the Alexandria database", "space_group": "P4/mmm", "cell": {"a": 3.955, "c": 11.831}, "sites": [["Sc", "1a", 0, 0, 0], ["Mn", "2g", 0, 0, 0.3374], ["Pd", "1c", 0.5, 0.5, 0], ["Pd", "2e", 0, 0.5, 0.5], ["Pd", "2h", 0.5, 0.5, 0.3352], ["Pd", "4i", 0, 0.5, 0.1715]]}}, "notes_on_the_results": {"notes": ["The relaxed crystal is itself among the listed phases, one from Alexandria."]}, "run_times": {"relaxation_and_ground_state": ["The learned potential PET-OMat, first guess at the structure, which DFT may not use (12 atoms): 13 s on 4 vCPUs (AMD EPYC).", "r²SCAN single point, 9 runs (spin-polarised): from 14 s (12 atoms, 50 k-points) to 4.4 min (24 atoms, 324 k-points) on 4 vCPUs, summing to 8.5 min.", "r²SCAN single point, 10 runs (spin-polarised): from 8 s (24 atoms, 98 k-points, light settings) to 45 s (24 atoms, 128 k-points, light settings) on 16 vCPUs, summing to 2.6 min.", "r²SCAN relaxation (12 atoms, 196 k-points, spin-polarised, 4 steps): 9 s on 16 vCPUs (AMD EPYC).", "r²SCAN single point with band energies (24 atoms, 324 k-points, bands at 77 k-points, spin-polarised): 5 s on one H100 GPU.", "Together these used 78 vCPU-minutes and 5 s of an H100."]}}